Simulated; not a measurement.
{"formula": "La2Mg5Ag3", "space_group": "Cmc2_1", "property": "relaxed structure and formation energy", "method": {"name": "r²SCAN", "program": "dft", "known_error": "On alloys and other crystals with few anions or none in our tests, it missed measured formation enthalpies by 0.05 eV per atom and volumes by 1.5% on average. Its competing phases and elements may have used any of our builds. Put on one zero, their energies agreed within 0.13 meV per atom in nine of ten, but about one magnetic run in fifty ended in another state."}, "notes": ["The hull is built from a list of measured and predicted phases of these elements, in the same method. Most of those were relaxed by a learned potential and then loosely by DFT, which in a few left the potential's cell as it was.", "In our tests the cohesive energies of 22 transition metals missed by 0.4 eV per atom on average, and a compound carries its elements' errors in proportion.", "The states at the Fermi level are averaged over about 0.1 eV.", "A label such as La1 counts that element's sites, in the structure's order.", "The formation energy is relative to double hcp La, hcp Mg and fcc Ag.", "Our list of phases has no other structure of this formula, so none was compared."], "values": {"formation_energy_eV_per_atom": -0.195, "energy_above_hull_meV_per_atom": 38, "cohesive_energy_eV_per_atom": 2.7, "band_gap_eV": 0.0, "states_at_fermi_level_per_eV_per_atom": 0.68, "unenhanced_sommerfeld_coefficient_mJ_per_K2_per_mol_of_atoms": 1.6, "density_g_per_cm3": 4.99, "volume_Å3_per_atom": 24.07, "magnetic_order": "none", "dimensions_of_bonding": 3, "is_polar": true, "nearest_neighbours_Å": {"Mg–Ag": 2.74, "La–Ag": 3.06}, "neighbours": {"La1": "5 Ag (1 at 3.06, 2 at 3.32 and 2 at 3.41 Å), 8 Mg at 3.44 to 3.82 Å and 2 La at 3.86 Å", "La2": "7 Ag at 3.26 to 4.12 Å and 11 Mg at 3.35 to 4.09 Å", "Mg1": "3 Ag (1 at 2.82 and 2 at 2.85 Å), 3 Mg (1 at 3.07 and 2 at 3.47 Å) and 4 La (1 at 3.44, 1 at 3.46 and 2 at 3.49 Å)", "Mg2": "4 Ag (1 at 2.78, 1 at 2.80 and 2 at 2.92 Å), 5 Mg (1 at 2.91, 2 at 3.36 and 2 at 3.38 Å) and 3 La (2 at 3.46 and 1 at 3.50 Å)", "Mg3": "3 Ag (1 at 2.74 and 2 at 2.84 Å), 4 Mg (1 at 2.91, 1 at 3.07 and 2 at 3.38 Å) and 3 La (2 at 3.37 and 1 at 3.41 Å)", "Mg4": "4 Ag (1 at 2.77, 1 at 2.88 and 2 at 3.30 Å, the nearest two 133° apart), 7 Mg at 3.34 to 3.73 Å and 4 La (1 at 3.70, 2 at 3.82 and 1 at 4.09 Å)", "Mg5": "4 Ag (3 at 2.87 and 1 at 2.92 Å), 1 Mg at 3.34 Å and 5 La (1 at 3.35, 2 at 3.44 and 2 at 3.50 Å)", "Ag1": "6 Mg (4 at 2.78 to 2.87 and 2 at 3.30 Å) and 3 La (1 at 3.06 and 2 at 3.26 Å)", "Ag2": "7 Mg at 2.74 to 2.92 Å and 3 La (2 at 3.49 and 1 at 3.85 Å)", "Ag3": "5 Mg at 2.85 to 2.92 Å and 4 La (2 at 3.32 and 2 at 3.41 Å)"}, "lowest_mixture_of_other_formulas": [{"formula": "LaMg3Ag2", "space_group": "P6/mmm", "share_of_atoms": 0.6, "formation_energy_eV_per_atom": -0.231, "structure_is_from": "Alexandria"}, {"formula": "LaMg2Ag", "space_group": "Cmcm", "share_of_atoms": 0.4, "formation_energy_eV_per_atom": -0.238, "structure_is_from": "OQMD"}], "energy_above_that_mixture_meV_per_atom": 38}, "structure": {"cell": {"a": 4.823, "b": 27.051, "c": 7.38}, "sites": [["La", "4a", 0, 0.0207, 0], ["La", "4a", 0, 0.3245, 0.0705], ["Mg", "4a", 0, 0.1011, 0.3647], ["Mg", "4a", 0, 0.205, 0.8892], ["Mg", "4a", 0, 0.2124, 0.282], ["Mg", "4a", 0, 0.3705, 0.5429], ["Mg", "4a", 0, 0.4447, 0.1814], ["Ag", "4a", 0, 0.11, 0.7452], ["Ag", "4a", 0, 0.2688, 0.5905], ["Ag", "4a", 0, 0.4519, 0.7933]], "relaxed_in": "r²SCAN", "before_relaxation": {"source": "a calculated one from the Alexandria database", "space_group": "Cmc2_1", "cell": {"a": 4.808, "b": 27.195, "c": 7.432}, "sites": [["La", "4a", 0, 0.0198, 0], ["La", "4a", 0, 0.3243, 0.0598], ["Mg", "4a", 0, 0.1015, 0.3591], ["Mg", "4a", 0, 0.2061, 0.8739], ["Mg", "4a", 0, 0.2105, 0.2667], ["Mg", "4a", 0, 0.3707, 0.5341], ["Mg", "4a", 0, 0.4446, 0.1812], ["Ag", "4a", 0, 0.11, 0.743], ["Ag", "4a", 0, 0.2681, 0.5736], ["Ag", "4a", 0, 0.4517, 0.7906]]}}, "notes_on_the_results": {"notes": ["DFT reaches this structure both by itself and after a learned potential has taken the relaxation's first steps. No distortion of lower symmetry was looked for, except any that an order of spins or orbitals brings, so the crystal may be unstable against one.", "No lower state came from starting with parallel or opposed spins."]}, "run_times": {"relaxation_and_ground_state": ["The learned potential PET-MAD, first guess at the structure, which DFT may not use (20 atoms): 11 s on 4 vCPUs (Intel Xeon).", "r²SCAN single point, 12 runs (20 atoms): from 30 s (80 k-points, light settings) to 2.6 min (80 k-points, spin-polarised, light settings) on 4 vCPUs, summing to 17 min.", "r²SCAN single point (40 atoms, 50 k-points, spin-polarised, light settings): 7 s on one H100 GPU.", "r²SCAN single point (40 atoms, 50 k-points, spin-polarised, light settings): 2.1 min on 16 vCPUs (AMD EPYC).", "r²SCAN relaxation, 2 runs (20 atoms): 38 s (36 k-points, 3 steps) and 3.9 min (135 k-points, 6 steps) on 4 vCPUs (Intel Xeon).", "r²SCAN single point with band energies (20 atoms, 120 k-points, bands at 118 k-points): 4.2 min on 4 vCPUs (Intel Xeon Platinum 8488C).", "Together these used 2.3 vCPU-hours and 7 s of an H100."]}}